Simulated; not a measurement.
{"material": "amorphous Ge₄₀S₆₀", "nominal_atomic_percent": {"Ge": 40.0, "S": 60.0}, "how_its_cells_were_made": "A learned potential (a NEP) cooled 6 melts of about 100 atoms (starting temperature 1200 K) at 0.7 K/ps, under 0.3 GPa, and another, PET-MAD, annealed them. VASP, in r²SCAN+rVV10 without spin, then relaxed each glass's atoms and volume at 0 K. The melts were cooled under a load, which was chosen to bring six trial glasses near their measured densities. So fast a quench leaves more disorder than a real glass has, and the composition may really crystallise or unmix.", "cell": "Number 5 of 6. One cell's values scatter about the glass's.", "atoms_in_the_cell": {"Ge": 40, "S": 60}, "structure": {"method": "A learned potential's quench, last relaxed in r²SCAN+rVV10 by our DFT code.", "cubic_cell_side_angstrom": 13.672, "positions_angstrom": {"Ge": [[9.46, 13.63, 10.55], [4.38, 2.82, 2.24], [11.12, 3.48, 12.15], [5.64, 6.94, 11.38], [6.61, 13.46, 2.94], [4.6, 7.69, 1.6], [0.97, 11.04, 8.42], [11.8, 2.29, 6.39], [9.49, 10.31, 2.93], [3.12, 12.67, 10.29], [3.51, 4.25, 5.28], [5.27, 5.58, 4.2], [6.6, 2.25, 11.67], [6.07, 1.33, 7.32], [7.98, 4.42, 12.14], [13.55, 13.03, 5.82], [9.8, 7.34, 3.82], [2.81, 11.96, 7.1], [0.14, 8.67, 12.02], [8.21, 9.21, 10.75], [5.07, 10.35, 12.23], [1.65, 8.95, 1.37], [10.56, 1.89, 9.5], [4.46, 11.49, 0.75], [9.56, 12.68, 13.58], [12.16, 1.0, 3.18], [10.28, 6.82, 9.7], [7.23, 5.04, 5.5], [13.23, 1.89, 0.57], [12.89, 4.09, 9.13], [12.13, 8.29, 1.56], [7.48, 12.27, 9.66], [0.4, 8.75, 9.08], [2.63, 0.76, 13.49], [6.25, 11.66, 6.06], [8.58, 2.48, 3.41], [6.35, 9.37, 3.66], [1.49, 6.01, 7.36], [8.97, 3.59, 8.44], [4.81, 5.6, 8.18]], "S": [[3.0, 2.87, 0.47], [3.05, 13.05, 1.5], [10.7, 9.15, 4.64], [0.48, 1.76, 2.6], [8.07, 8.11, 2.61], [6.6, 11.84, 1.41], [4.48, 10.52, 6.85], [5.3, 4.85, 2.08], [9.65, 7.9, 11.71], [1.39, 4.51, 8.99], [10.77, 9.92, 1.01], [8.66, 0.13, 3.62], [8.9, 10.47, 9.1], [12.92, 7.21, 13.42], [11.87, 4.4, 7.15], [10.45, 0.88, 7.33], [8.52, 0.94, 12.43], [12.85, 1.98, 9.72], [7.31, 10.44, 12.43], [12.09, 12.69, 4.16], [2.42, 6.9, 1.3], [11.21, 0.97, 1.16], [12.76, 11.74, 7.43], [11.09, 2.68, 4.24], [6.8, 6.16, 13.05], [1.92, 12.43, 5.12], [3.36, 7.2, 7.59], [5.18, 12.99, 4.58], [1.64, 7.75, 10.62], [7.17, 2.18, 9.31], [4.67, 7.67, 4.28], [0.98, 12.16, 10.39], [4.67, 5.18, 10.38], [3.48, 0.06, 8.32], [13.04, 3.9, 13.5], [6.83, 6.17, 7.39], [3.46, 2.28, 4.19], [7.53, 13.03, 7.29], [1.17, 10.23, 13.25], [4.36, 10.81, 10.17], [9.37, 5.6, 5.19], [7.55, 9.98, 5.56], [1.43, 5.07, 5.32], [6.15, 1.59, 1.66], [12.0, 5.41, 10.73], [9.69, 4.62, 13.54], [0.56, 0.5, 12.8], [7.38, 2.78, 5.49], [0.22, 1.54, 6.15], [0.08, 9.12, 2.9], [3.58, 9.92, 2.2], [13.48, 7.48, 7.34], [6.43, 8.21, 9.77], [4.17, 3.63, 7.35], [8.53, 5.22, 10.06], [4.23, 8.31, 12.57], [4.05, 0.32, 11.81], [10.88, 12.36, 11.8], [11.27, 6.42, 2.44], [12.38, 9.35, 10.43]]}}, "density": {"method": "The volume that VASP's r²SCAN+rVV10 gave after the learned potential's quench.", "known_error": "It was about 4% under the measured density in 32 chalcogenide glasses and films.", "g_per_cm3": 3.14}, "thermal_conductivity": {"method": "Calculated by the harmonic theory of Allen and Feldman, in r²SCAN+rVV10 without spin, by our plane-wave PAW DFT code. That relaxed the cell's atoms again at its volume, to 0.003 eV/Å, and found its force constants by perturbation theory, at 300 eV and Γ. They were interpolated to 4×4×4 wavevectors, with the long-ranged forces of the Born charges. A mode's diffusivity sums its couplings to the others by the heat flux, and we gave that sum's delta function a Gaussian's standard deviation of 0.58 meV, which is four spacings of the lower half of the modes. The modes have Bose–Einstein statistics, and the structure is frozen at every temperature. Anharmonicity, the long free paths of sound waves, any electrons' heat and a film's interfaces are left out.", "known_error": "It usually reads low, and it failed its check on changes. For about 35 chalcogenide glasses and films at room temperature, it gave a median of about 0.75 of the measured value, and 0.6 to 1.15 for eight in ten. Most bulk selenides read about 0.7, as did Ge₂Sb₂Te₅, the best-measured film, while one laboratory's films and two Te-rich glasses mostly read high. It followed the changes among bulk Ge–Ga–Se glasses, but among like tellurides it did worse than assuming none. Other temperatures are unchecked, and many such glasses soften or crystallise below 600 K.", "at_300_k_w_per_m_k": 0.245, "along_x_y_and_z_at_300_k_w_per_m_k": [0.246, 0.229, 0.26], "by_temperature_w_per_m_k": {"100 K": 0.193, "150 K": 0.218, "200 K": 0.232, "250 K": 0.24, "300 K": 0.245, "400 K": 0.251, "500 K": 0.253, "600 K": 0.255}}, "dielectric_response": {"method": "Perturbation theory in r²SCAN+rVV10 by our DFT code, on one shifted k-point, with the ions' part from the harmonic modes at Γ. One soft mode can dominate that part in a cell.", "known_error": "These weren't checked against measurements, and defect levels in a quenched cell's gap can inflate them. In 99 chalcogenide cells the electronic constant was a median 6% above that of a method in VASP, and the static one 9%.", "electronic_dielectric_constant": 5.92, "static_dielectric_constant": 10.2, "mean_born_charges_e": {"Ge": 2.37, "S": -1.58}}, "run_times": ["r²SCAN+rVV10 relaxation, perturbation theory with a field and Allen–Feldman sums in our DFT code (100 atoms): 627 s on 16 vCPUs (AMD EPYC)."]}